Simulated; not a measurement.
{"formula": "HfZr3O8", "space_group": "P1", "property": "phonon spectrum", "method": {"name": "harmonic phonons by finite displacements in r²SCAN", "program": "The DFT code for the forces and phonopy 4.13 for the interpolation, with our own scripts for the force constants and sums", "known_error": "In our tests of r²SCAN on insulators without moments, the highest optical frequency at Γ, without any longitudinal shift, was typically 1.3% from the measured one (91 crystals) and the entropy at 298 K 1.2% (62), with nine in ten within about 6 and 4%, but one soft polar mode was 30% too low."}, "notes": ["The force constants are from frozen waves at 12 distinct wavevectors, on a superlattice that is at least 10 Å across.", "The LO–TO splitting is from Born charges and ε∞ found by perturbation theory with r²SCAN.", "The optical frequencies at Γ are without the shift of the longitudinal modes.", "The sums over the modes are given whether or not the crystal survives to each temperature, and leave out anharmonicity and thermal expansion.", "An instability between the calculated wavevectors could be missed, as could a weak one to a uniform strain.", "The Debye temperature is that of a Debye spectrum with the same mean frequency, and can lie far from the usual one, which rests on the sound waves.", "The dispersion's lines are in the reciprocal axes of the conventional cell, and run from Γ up to the wave that doubles the primitive cell. A point with * is interpolated, which is least sure for the lowest branches, and can make a real mode imaginary. At ζ = 0 the longitudinal modes have their shift for that direction.", "Wavevectors q are in the reciprocal axes of the conventional cell.", "The values leave out spin–orbit coupling.", "The remaining notes are on the crystal's structure and ground state.", "The gap in r²SCAN is typically 20 to 30% too narrow, by our tests."], "values": {"has_imaginary_modes": false, "highest_frequency_cm-1": 791, "optical_frequencies_at_gamma_cm-1": [124, 145, 159, 163, 175, 184, 191, 228, 254, 286, 289, 298, 305, 316, 326, 337, 356, 363, 384, 392, 398, 448, 469, 474, 515, 541, 568, 575, 619, 640, 668, 685, 729], "highest_longitudinal_frequency_at_gamma_cm-1": 791, "frequencies_at_zone_boundary_cm-1": {"q = (1/2, 0, 0)": [89, 104, 119, 131, 142, 179, 191, 210, 229, 240, 250, 258, 263, 271, 276, 284, 288, 323, 335, 353, 382, 391, 434, 455, 470, 495, 502, 523, 525, 555, 561, 608, 668, 688, 715, 790], "q = (0, 0, 1/2)": [94, 98, 122, 128, 142, 171, 191, 201, 214, 234, 242, 250, 259, 273, 276, 289, 342, 347, 379, 381, 396, 399, 420, 425, 464, 472, 478, 484, 573, 578, 620, 623, 670, 675, 716, 721], "q = (0, 1/2, 0)": [94, 96, 110, 113, 145, 168, 204, 211, 217, 231, 239, 243, 273, 274, 290, 295, 314, 321, 372, 372, 378, 384, 431, 435, 483, 487, 505, 508, 568, 573, 592, 596, 678, 691, 704, 710], "q = (1/2, 0, 1/2)": [102, 105, 134, 143, 153, 164, 194, 202, 226, 236, 240, 245, 268, 272, 303, 308, 343, 348, 375, 379, 411, 416, 442, 449, 461, 464, 475, 483, 563, 567, 570, 575, 660, 663, 737, 739], "q = (1/2, 1/2, 0)": [108, 113, 127, 135, 154, 176, 185, 204, 222, 231, 251, 256, 280, 284, 294, 298, 347, 349, 368, 371, 407, 410, 446, 455, 480, 486, 519, 524, 529, 535, 549, 552, 667, 671, 728, 732], "q = (1/2, 1/2, 1/2)": [110, 118, 120, 138, 142, 145, 152, 152, 247, 252, 255, 258, 301, 308, 308, 323, 375, 376, 377, 382, 453, 455, 460, 466, 487, 492, 497, 500, 527, 530, 534, 537, 683, 686, 687, 692], "q = (0, 1/2, 1/2)": [117, 119, 134, 139, 159, 189, 196, 199, 210, 220, 230, 231, 286, 291, 301, 307, 371, 373, 377, 379, 426, 429, 432, 435, 481, 482, 485, 488, 561, 563, 565, 568, 690, 692, 694, 701]}, "dispersion_cm-1": {"(ζ, 0, 0)": {"ζ = 0": [0, 0, 0, 124, 145, 159, 163, 175, 187, 192, 254, 274, 286, 290, 304, 308, 316, 332, 337, 356, 364, 385, 397, 448, 469, 474, 498, 540, 568, 575, 619, 640, 656, 668, 685, 791], "ζ = 1/4*": [52, 66, 110, 135, 146, 153, 177, 182, 199, 210, 252, 267, 271, 283, 294, 299, 315, 332, 345, 356, 368, 382, 402, 454, 468, 487, 499, 539, 554, 562, 587, 619, 662, 679, 705, 790], "ζ = 1/2": [89, 104, 119, 131, 142, 179, 191, 210, 229, 240, 250, 258, 263, 271, 276, 284, 288, 323, 335, 353, 382, 391, 434, 455, 470, 495, 502, 523, 525, 555, 561, 608, 668, 688, 715, 790]}, "(0, ζ, 0)": {"ζ = 0": [0, 0, 0, 138, 145, 162, 164, 179, 187, 195, 228, 254, 286, 289, 299, 305, 325, 333, 351, 362, 383, 391, 398, 405, 469, 474, 515, 541, 566, 571, 619, 640, 668, 685, 692, 729], "ζ = 1/4*": [54, 55, 115, 136, 139, 161, 174, 186, 203, 213, 238, 259, 273, 286, 291, 302, 327, 335, 348, 375, 382, 397, 399, 413, 461, 479, 510, 551, 554, 576, 607, 613, 681, 687, 692, 722], "ζ = 1/2": [94, 96, 110, 113, 145, 168, 204, 211, 217, 231, 239, 243, 273, 274, 290, 295, 314, 321, 372, 372, 378, 384, 431, 435, 483, 487, 505, 508, 568, 573, 592, 596, 678, 691, 704, 710]}, "(0, 0, ζ)": {"ζ = 0": [0, 0, 0, 124, 145, 159, 163, 176, 184, 191, 228, 270, 287, 298, 305, 306, 317, 326, 352, 356, 364, 390, 398, 448, 466, 474, 515, 541, 568, 575, 601, 640, 668, 676, 716, 729], "ζ = 1/4*": [54, 63, 109, 142, 146, 152, 167, 185, 190, 203, 239, 274, 277, 286, 292, 307, 334, 336, 351, 369, 375, 390, 403, 442, 460, 473, 500, 521, 570, 578, 606, 636, 668, 675, 716, 726], "ζ = 1/2": [94, 98, 122, 128, 142, 171, 191, 201, 214, 234, 242, 250, 259, 273, 276, 289, 342, 347, 379, 381, 396, 399, 420, 425, 464, 472, 478, 484, 573, 578, 620, 623, 670, 675, 716, 721]}}, "density_of_states": {"bin_width_cm-1": 40, "percent_of_modes": [0, 1, 5, 9, 7, 7, 8, 8, 5, 9, 5, 7, 6, 5, 5, 2, 4, 5, 2, 0]}, "mean_frequency_cm-1": 372, "mean_frequency_by_element_cm-1": {"Hf": 160, "Zr": 228, "O": 452}, "debye_temperature_of_the_mean_frequency_K": 713, "widest_gap_cm-1": 0, "zero_point_energy_meV_per_atom": 69.1, "vibrational_free_energy_meV_per_atom": {"50 K": 69, "100 K": 68, "200 K": 61, "298 K": 46, "600 K": -34, "1000 K": -195}, "vibrational_entropy_J_per_K_mol_atoms": {"50 K": 0.7, "100 K": 3.5, "200 K": 10.8, "298 K": 17.5, "600 K": 32.4, "1000 K": 44.5}, "isochoric_heat_capacity_J_per_K_mol_atoms": {"50 K": 2.0, "100 K": 6.7, "200 K": 14.6, "298 K": 18.8, "600 K": 23.1, "1000 K": 24.2}, "isochoric_specific_heat_at_298_K_J_per_g_K": 0.389, "mean_on_site_force_constant_N_per_m": {"Hf": 352, "Zr": 341, "O": 216}, "rms_displacement_along_one_axis_at_298_K_Å": {"Hf": 0.053, "Zr": 0.055, "O": 0.07}, "rms_displacement_along_one_axis_at_0_K_Å": {"Hf": 0.027, "Zr": 0.031, "O": 0.053}, "rms_displacement_by_axis_at_298_K_Å": {"Hf": {"a": 0.054, "b": 0.054, "c": 0.053}, "Zr": {"a": 0.055, "b": 0.055, "c": 0.054}, "O": {"a": 0.07, "b": 0.073, "c": 0.069}}}, "structure": {"cell": {"a": 5.062, "b": 5.088, "c": 5.276, "alpha": 89.92, "beta": 89.98, "gamma": 89.85}, "sites": [["Hf", "1a", 0, 0, 0], ["Zr", "1a", 0.0015, 0.4996, 0.5627], ["Zr", "1a", 0.534, 0.9992, 0.501], ["Zr", "1a", 0.5339, 0.4999, 0.0624], ["O", "1a", 0.1996, 0.8585, 0.6688], ["O", "1a", 0.2, 0.3551, 0.8999], ["O", "1a", 0.3337, 0.8597, 0.1672], ["O", "1a", 0.3392, 0.361, 0.4006], ["O", "1a", 0.732, 0.7508, 0.8025], ["O", "1a", 0.7329, 0.2495, 0.7626], ["O", "1a", 0.8059, 0.7519, 0.3005], ["O", "1a", 0.807, 0.2502, 0.261]], "relaxed_in": "r²SCAN", "starting_structure": "an ordered model of a disordered alloy, made by putting other elements into a structure from the Materials Project or the Crystallography Open Database and relaxing it with the learned potential PET-OMat"}, "ground_state": {"method": "r²SCAN", "program": "dft", "energy_above_hull_meV_per_atom": 18, "magnetic_order": "none"}, "notes_on_the_results": {"notes": ["The zone's boundary is listed only where a wave doubles the cell. The softest mode there has 47% of its kinetic energy on Hf, 37% on Zr and 17% on O, and moves the atoms mostly along b. Hf moves furthest.", "The spectrum has no gap wider than 6 cm⁻¹."]}, "run_times": {"this_property": ["r²SCAN single point, 73 runs (12 atoms, 96 k-points): 18 to 35 s each on 4 vCPUs (AMD EPYC), summing to 27 min.", "r²SCAN single point, 396 runs: from 9 s (24 atoms, 48 k-points) to 67 s (48 atoms, 24 k-points) on 16 vCPUs (AMD EPYC), summing to 2.5 h.", "r²SCAN DFPT permittivity and Born charges with their ground state (12 atoms, 72 k-points, further k-points of its own for the field's response): 3 s on one H100 GPU.", "phonopy, phonon spectrum and thermal properties from given force constants (12 atoms): 4 s on 4 vCPUs (AMD EPYC).", "phonopy, phonon density of states from given force constants (12 atoms): 3 s on 4 vCPUs (AMD EPYC).", "phonopy, phonon dispersion from given force constants (12 atoms): 2 s on 4 vCPUs (AMD EPYC).", "Together these used 41 vCPU-hours and 3 s of an H100."]}}